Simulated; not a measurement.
{"formula": "YSi2", "space_group": "I4_1/amd", "property": "surface energy and work function", "of": {"face": "(0 0 1)", "termination": "Si, with Y at 1.19 Å beneath it as cut"}, "method": {"name": "r²SCAN on a slab", "program": "dft", "known_error": "In our r²SCAN tests, work functions were 0.2 eV too low on average and up to 0.7 (37 faces of 16 crystals), and five elements' mean surface energies within 21% of measurement; compounds' are untested."}, "notes": ["The surface stress is rough: in our test on one face of a metal, it went from 0.8 to 1.9 N/m with the mesh and the thickness.", "The cut breaks 25.1 Y–Si (3.13 Å) and 12.6 Si–Si (2.34 Å) bonds per nm², for the two new faces together.", "The slab is bare and stoichiometric. A learned potential (PET-OMat) chose its cut and starting positions, from which r²SCAN relaxed it. A reconstruction may have been missed, and no other thickness was tried."], "caution": "The crystal's structure or ground state is in some doubt; see the notes after the results.", "structure": {"origin_choice": 2, "cell": {"a": 3.99, "c": 14.439}, "sites": [["Y", "4a", 0, 0.75, 0.125], ["Si", "8e", 0, 0.25, 0.2925]], "relaxed_in": "r²SCAN", "starting_structure": "a calculated one from the Materials Project", "slab": {"atoms": 12, "thickness_A": 14.4, "surface_cell": {"a": 3.99, "b": 3.99, "gamma": 90.0}}}, "values": {"surface_energy_J_per_m2": 0.85, "work_function_eV": 4.49, "tensile_surface_stress_averaged_over_directions_N_per_m": -1.4, "outer_atoms_move_out_from_slab_middle_A": {"Si": -0.26}}, "measured": ["Measured on YSi2 (phase not stated): work function 3.2 eV (thermionic emission).", "Measured on YSi2 (phase not stated): work function 3 eV."], "ground_state": {"method": "r²SCAN", "program": "dft", "energy_above_hull_meV_per_atom": 78, "magnetic_order": "none"}, "notes_on_the_results": {"notes": ["The remaining notes are on the crystal's structure and ground state.", "Learned potentials relaxed some other structures of this formula and put them higher, and DFT didn't calculate them, so one may still be lower."]}, "run_times": {"this_property": ["The learned potential PET-OMat, screening and relaxations of candidate slabs, 3 runs (at most 112 atoms): from 19 s (1 face) to 3.3 min (12 faces) on 16 vCPUs, summing to 4.0 min.", "r²SCAN relaxation in a fixed cell, 3 runs (cell with vacuum): from 29 s (12 atoms, 100 k-points, 4 steps) to 2.7 min (30 atoms, 40 k-points, 6 steps) on 16 vCPUs (AMD EPYC), summing to 4.3 min.", "r²SCAN single point, 3 runs (cell with vacuum): from 6 s (12 atoms, 196 k-points) to 67 s (30 atoms, 84 k-points) on 16 vCPUs (AMD EPYC), summing to 1.7 min.", "r²SCAN single point, 3 runs (6 atoms): from 15 s (1,764 k-points) to 32 s (1,960 k-points) on 4 vCPUs (AMD EPYC), summing to 78 s.", "Together these used 2.8 vCPU-hours.", "These runs were for 3 cuts of its faces together."]}}